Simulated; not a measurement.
{"property": "binding of a point defect to a dislocation", "host": "AlP", "host_structure": "zinc-blende", "dislocation": "30° Shockley partial", "burgers_vector": "1/6⟨112⟩, 2.24 Å long", "line": "⟨110⟩", "glide_plane": "{111}", "core": "P core", "form": "glide set, with its core atoms paired along the line", "defect": "Ge in place of Al", "series": ["Substitutes for Al, and its vacancy, at the 30° Shockley partial (P core) in AlP, by defect", "Ge in place of Al at the dislocations of AlP, by dislocation"], "definition": "The defect's energy in the perfect crystal less that at its best place found at the core, each over the same cell without it, so that a positive value means attraction. The defect is defined by the atoms added and removed, and may take any shape. The main value has the Fermi level at the middle of each method's own gap, and on each side the charge that HSE06 makes stable there, among those found. The cores' own bands keep their filling.", "cell": "A periodic cell of 576 atoms, 15.5 Å long along the line, has two straight dislocations of opposite sign, joined by a ribbon of intrinsic stacking fault. Each lies 19 Å from the nearest other, and the cell was strained to cancel its mean stress, except along the line. The two cores are chemically unlike, and can carry opposite charges, which shifts each one's electrostatic potential. One dislocation takes the defect.", "method": "Plane-wave PAW DFT in our DFT code, at 0 K, with no vibrations or spin–orbit coupling. Every run has a cutoff of 330 eV (the middle of its fade, and below the program's default for many elements) and Gaussian smearing of 0.01 eV. r²SCAN relaxed the structures, at its own lattice. The values in HSE06 and a dielectric-dependent r²SCAN hybrid (13.6% exact exchange, which is 1/ε∞ in r²SCAN) are single points on those. Each supercell's energy follows our DFT code's search for lower electronic states, magnetic ones included. The reference is a perfect supercell of 576 atoms with the same length along the line. Forces are under 0.02 eV/Å, at the k-point (¼, ¼, ¼). Charged cells have Kumagai and Oba's correction, with r²SCAN's static permittivity (a mean of 9.5), and the two cells are aligned by the potential at the atoms farthest from the cores. A charge counts only where our own test finds its carriers bound to the defect, and not spread through the cell or along a core. A carrier that only a hybrid's own relaxation would trap is missed.", "search": "At the core the learned potential PET-MAD made 67 relaxations, from unlike sites and from random leaps. At each charge of the main search another learned potential relaxed 47 starts. DFT relaxed 27 structures: the lowest of those and some sites picked for their strain or bonding, and at other charges its own lowest and some with a bond opened. The perfect crystal was searched likewise, with 6 in DFT.", "known_errors": "This kind of calculation missed its small check against measurements. In Si, r²SCAN binds neutral O 44% and neutral B 90% more strongly than measured, and neutral Au 53% more weakly, though measurements average over sites. A weaker check of sites, mostly against images of nitride alloys, passed with 9 of 10: in eight cases in GaN, AlN and diamond (four from one experiment) r²SCAN puts the solute on the observed side of the core, as its size alone would, and in GaN it picks the dislocation that gathers more Al, but not the one that gathers more Mg. Binding energies in other hosts, and the charge levels, are unchecked. In 15 repeats, a cell with 1.8 times the atoms changed r²SCAN's binding by 0.025 eV (3%) on average, and by up to 0.08 eV (20%) for a charged dopant in GaAs. In 5, a longer line changed it by 0.016 eV (1%) on average. In 29 random cases, two searches from different seeds, one twice as wide and neither with exchanges of atoms, gave main values within 0.05 eV in 25. For a vacancy and an interstitial in SiC they differed by 0.6 and 0.7 eV (19 and 66%). In 6 cases the energy at some charge differed by over 0.1 eV, so the other charges and the levels are less sure. On 67 bindings in 14 semiconductors, r²SCAN in VASP differed by 0.024 eV (2%) on average, and at most by 0.18 eV (43%), for Cu in InP. That leaves out five in which VASP ended in another spin state, and those in which it gave no value. In 58 tests of r²SCAN, PBEsol and RPBE on small cells, these settings gave forces within 0.5% of those at 600 eV with the default cores.", "doubts": ["A charged defect's binding here includes the electrostatic potential of a charged line, which depends on the distance to the other core, and in a real crystal on its screening.", "Some of these results are doubtful; see the notes after them."], "charge": {"at_the_core": 1, "in_the_perfect_crystal": 1}, "binding_energy_eV": {"r²SCAN": 0.02, "HSE06": 0.02, "dielectric-dependent r²SCAN hybrid": 0.02}, "agreement": "At least one is within 0.03 eV of zero, so the sign is unsure. They span 0.00 eV, or 0% of their mean size.", "by_charge": {"+1": {"r²SCAN at the core": "4 P at 2.31–2.35 Å, 0.0 μB", "r²SCAN in the perfect crystal": "4 P at 2.36 Å, 0.0 μB", "binding_eV": {"r²SCAN": 0.02, "HSE06": 0.02}}, "0": {"r²SCAN at the core": "4 P at 2.29–2.36 Å, 1.0 μB", "r²SCAN in the perfect crystal": "4 P at 2.42–2.43 Å, 1.0 μB", "binding_eV": {"r²SCAN": 0.62}}, "−1": {"r²SCAN at the core": "4 P at 2.28–2.40 Å, 0.0 μB", "r²SCAN in the perfect crystal": "3 P + 3 Al at 2.37–2.93 Å, 0.0 μB, and metastable, as freeing carriers to a band gains 0.41 eV"}, "−2": {"r²SCAN at the core": "4 P at 2.34–2.48 Å, 1.0 μB, but not stable while the clean core is neutral, so the core itself may hold these carriers", "r²SCAN in the perfect crystal": "not calculated"}, "−3": {"r²SCAN at the core": "4 P at 2.38–2.58 Å, 0.0 μB, but not stable while the clean core is neutral, so the core itself may hold these carriers", "r²SCAN in the perfect crystal": "not calculated"}}, "charge_levels": {"about": "Transitions between the charges that count, in eV above the perfect crystal's valence edge, so with no shallow, hydrogen-like ones. HSE06 has only the charges that r²SCAN makes stable, or nearly so, in or near its gap, at the core or in the crystal. The core's are given only within the window in which the clean core stays neutral, as judged by the clean array's bands and by opening a bond to trap two carriers.", "r²SCAN": {"crystal's_gap": 1.92, "in_the_perfect_crystal": "none found", "window": [1.04, 1.38], "at_the_core": "none found", "binding_eV_with_the_Fermi_level_at_the_window's_ends": [0.02, 0.68]}, "HSE06": {"crystal's_gap": 2.28, "in_the_perfect_crystal": "none found", "window": [1.08, 1.72], "at_the_core": {"+1/−1": 1.39}, "binding_eV_with_the_Fermi_level_at_the_window's_ends": [0.02, 0.67]}}, "by_place": {"about": "r²SCAN's binding at each unlike place that it relaxed, with the charge +1 there and in the perfect crystal. It leaves out 1 where the defect didn't hold that charge or the other dislocation changed, which may be lower.", "columns": ["x from the core's middle (Å)", "y", "the clean site's volume (% over the crystal's)", "nearest atoms", "binding (eV)"], "rows": [[-8.6, 9.8, 0.1, "4 P at 2.35–2.36 Å", 0.02, "between the dislocations"], [0.9, -6.2, -2.7, "4 P at 2.31–2.35 Å", 0.02], [5.2, 0.3, -1.7, "4 P at 2.31–2.36 Å", -0.03], [-0.2, -3.0, 1.0, "4 P at 2.34–2.39 Å", -0.15], [-2.3, 0.3, 0.1, "4 P at 2.33–2.39 Å", -0.15], [1.9, 0.2, -0.5, "4 P at 2.33–2.39 Å", -0.16], [1.8, 0.2, 8.7, "4 P at 2.36–2.46 Å", -0.39]]}, "structures_in_r²SCAN": {"about": "Of the main states. Atoms are given in Å from the guest, with z along the line, and at the core y normal to {111}. The crystal's nearest neighbours are 2.37 Å apart. A Löwdin charge depends on its basis, and suits only a comparison of the two places.", "clean_core": {"period_ang": 7.75, "in_7.75_ang_of_line": {"rings_of_3_4_5_or_7_atoms": {"5": 3}, "atoms_without_their_four_usual_neighbours": {"P bonded to 3 Al and 1 P": 2}}, "shortest_and_longest_bonds_ang": {"Al–P": [2.32, 2.46], "P–P": [2.28, 2.28]}, "least_and_greatest_bond_angle_deg": [90, 125]}, "at_the_core": {"ang_from_the_core's_middle": 6.3, "side": "the extra half-plane's (compressed)", "clean_site's_Voronoi_volume_percent_over_the_crystal's": -2.7, "clean_site's_neighbours": {"P": 4}, "electron's_potential_energy_at_the_clean_site_over_the_far_atoms'_eV": 0.06, "nearest_atoms": "4 P at 2.31–2.35 Å", "ang_off_its_site": 0.02, "host_atoms_that_moved_over_0.3_bonds": 0, "Lowdin_charge_e": 0.35, "moment_added_to_the_cell_muB": 0.0, "charge_correction_eV": 0.08, "atoms": ["Ge 0.00 0.00 0.00", "P 0.02 2.31 0.00", "P 1.09 -0.68 1.94", "P -2.24 -0.70 0.11", "P 1.08 -0.69 -1.97", "Al 1.10 -3.08 1.91", "Al 3.34 0.13 1.81", "Al -2.24 -3.09 0.09", "Al 1.10 -3.08 -1.97", "Al -1.19 3.17 -1.82", "Al -3.39 0.08 -1.82", "Al -1.16 3.16 1.88", "Al -0.08 0.16 -3.88", "Al -0.08 0.16 3.90", "Al 3.34 0.13 -2.06", "Al 2.22 3.24 -0.18", "Al -3.38 0.10 2.09"]}, "in_the_perfect_crystal": {"nearest_atoms": "4 P at 2.36 Å", "ang_off_its_site": 0.0, "host_atoms_that_moved_over_0.3_bonds": 0, "Lowdin_charge_e": 0.35, "moment_added_to_the_cell_muB": 0.0, "charge_correction_eV": 0.08, "atoms": ["Ge 0.00 0.00 0.00", "P -2.22 -0.79 0.00", "P 0.00 2.36 0.00", "P 1.11 -0.79 1.92", "P 1.11 -0.79 -1.92", "Al -1.13 3.16 -1.96", "Al -3.36 0.02 1.96", "Al 1.11 -3.19 1.92", "Al -3.36 0.02 -1.96", "Al 3.38 0.02 -1.92", "Al -1.13 3.16 1.96", "Al 1.11 -3.19 -1.92", "Al 3.38 0.02 1.92", "Al -2.22 -3.19 0.00", "Al 2.27 3.16 0.00", "Al -0.02 0.02 3.89", "Al -0.02 0.02 -3.89"]}}, "notes_on_the_results": {"doubts": ["At the main charge, a state 0.15 eV lower in r²SCAN was set aside, as the other dislocation's bonds had changed in it.", "The defect is hardly bound or is repelled, so the value is only that of the best place tried, 6 Å from the core's middle, and would tend to zero farther out.", "In r²SCAN the clean cell would itself take up charge at that Fermi level, so the neutral line isn't the true reference there."]}, "run_times": ["r²SCAN relaxation of the host alone in the dipole's cell, with a search for lower electronic states, in our DFT code (576 atoms): 26 s on one H100.", "a search of a defect's sites and shapes, with the learned potential PET-MAD, 2 runs (576 atoms): 194 to 269 s each on 16 vCPUs (AMD EPYC 9755, Intel Xeon 6975P-C).", "r²SCAN relaxation of the defect in the dipole's cell, with a search for lower electronic states, in our DFT code, 27 runs (576 atoms): 26 to 95 s each on one H100.", "relaxations with a learned potential, and not DFT, 8 runs (576 atoms): 5 to 13 s each on one shared H100.", "r²SCAN relaxation of the host after the guest has left, in the dipole's cell, with a search for lower electronic states, in our DFT code, 6 runs (576 atoms): 35 to 41 s each on one H100.", "HSE06 single point of the defect in the dipole's cell, with a search for lower electronic states, in our DFT code, 3 runs (576 atoms): 47 to 52 s each on one H100.", "HSE06 single point of the host alone in the dipole's cell, with a search for lower electronic states, in our DFT code (576 atoms): 45 s on one H100.", "r²SCAN relaxation of carriers that the clean core traps, in the dipole's cell, with a search for lower electronic states, in our DFT code, 2 runs (576 atoms): 28 to 35 s each on one H100.", "HSE06 single point of carriers that the clean core traps, in the dipole's cell, with a search for lower electronic states, in our DFT code (576 atoms): 48 s on one H100.", "dielectric-dependent r²SCAN hybrid single point of the defect in the dipole's cell, with a search for lower electronic states, in our DFT code (576 atoms): 67 s on one H100.", "dielectric-dependent r²SCAN hybrid single point of the host alone in the dipole's cell, with a search for lower electronic states, in our DFT code (576 atoms): 65 s on one H100.", "r²SCAN relaxation of the host alone in the perfect supercell, with a search for lower electronic states, in our DFT code (576 atoms): 24 s on one H100.", "r²SCAN relaxation of the defect in the perfect supercell, with a search for lower electronic states, in our DFT code, 6 runs (576 atoms): 26 to 84 s each on one H100.", "HSE06 single point of the defect in the perfect supercell, with a search for lower electronic states, in our DFT code, 2 runs (576 atoms): 47 to 54 s each on one H100.", "HSE06 single point of the host alone in the perfect supercell, with a search for lower electronic states, in our DFT code (576 atoms): 44 s on one H100.", "dielectric-dependent r²SCAN hybrid single point of the defect in the perfect supercell, with a search for lower electronic states, in our DFT code (576 atoms): 67 s on one H100.", "dielectric-dependent r²SCAN hybrid single point of the host alone in the perfect supercell, with a search for lower electronic states, in our DFT code (576 atoms): 68 s on one H100."]}